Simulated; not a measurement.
{"formula": "FrPu2Cl6", "space_group": "C2/m", "property": "relaxed structure and formation energy", "method": {"name": "r²SCAN+rVV10", "program": "dft", "known_error": "On compounds of Pa to Cm in our tests, with or without rVV10, it missed over 50 measured formation enthalpies by 0.07 to 0.08 eV per atom and 147 volumes by 2.2% on average."}, "notes": ["DFT took every step of the relaxation. No distortion of lower symmetry was looked for, except any that an order of spins or orbitals brings, so the crystal may be unstable against one.", "The values with spin–orbit coupling rest on a further run, with no atom moved and the spins started along c. All the others leave it out. With Pa to Cm we haven't tested the coupling's effect on the formation energy against measurement, and it can differ much between functionals and between programs.", "The hull is built from a list of measured and predicted phases of these elements, in the same method. Most of those were relaxed by a learned potential and then loosely by DFT, which in a few left the potential's cell as it was.", "The density takes Pu's mass number as 244.", "A label such as Cl1 counts that element's sites, in the structure's order.", "Nearly all the compounds of Fr from which the hull is built are copies of like elements' compounds, so a missing competing phase is likelier than usual.", "A partly filled 5f shell has several states in r²SCAN, and a calculation can end in one that is up to 0.1 eV per atom above the lowest, with another gap and another ranking of the magnetic orders. An order of the 5f electrons can distort a crystal far more here than it really does: in our tests it strained a cubic one by 3.5%.", "The moments on plutonium are the spins alone, without the orbital moment, which opposes the spin and is usually as large or larger. The real moments on plutonium, and their order, may be quite different, or they may vanish. With five 5f electrons plutonium's real moment is about 1 μB at most, and with six it is zero, so a larger spin here doesn't mean a larger real moment.", "Francium and plutonium have no stable isotopes, so this crystal is radioactive.", "r²SCAN+rVV10 can choose the wrong magnetic order, or give one to a crystal that really has none."], "caution": "Some of these results are doubtful; see the notes after them.", "structure": {"cell": {"a": 7.584, "b": 12.327, "c": 7.249, "beta": 91.02}, "sites": [["Fr", "2a", 0, 0, 0], ["Pu", "4h", 0, 0.3309, 0.5], ["Cl", "4i", 0.3777, 0, 0.2805], ["Cl", "8j", 0.2099, 0.1952, 0.7251]], "relaxed_in": "r²SCAN+rVV10", "before_relaxation": {"source": "a guess, made by putting other elements into another crystal's structure, with its cell estimated from like compounds, by learned potentials and a fit to DFT's volumes", "space_group": "P-31m", "cell": {"a": 7.357, "c": 7.631}, "sites": [["Fr", "1a", 0, 0, 0], ["Pu", "2d", "1/3", "2/3", 0.5], ["Cl", "6k", 0.3706, 0, 0.2938]]}}, "values": {"formation_energy_eV_per_atom": -2.396, "energy_above_hull_meV_per_atom": 56, "band_gap_eV": 0.28, "gap_is_direct": true, "least_direct_gap_eV": 0.28, "density_g_per_cm3": 4.53, "volume_Å3_per_atom": 37.64, "magnetic_order": "ferromagnetic", "kind_of_order_is_decided_in_this_method": false, "net_moment_μB_per_formula_unit": 11.0, "formation_energy_with_spin_orbit_eV_per_atom": -2.345, "band_gap_with_spin_orbit_eV": 0.25, "dimensions_of_bonding": 3, "is_polar": false, "nearest_neighbours_Å": {"Pu–Cl": 2.77, "Fr–Cl": 3.48}, "neighbours": {"Fr": "6 Cl (2 at 3.48 and 4 at 3.52 Å) [FrCl₆ octahedron, angles 86 to 94°]", "Pu": "6 Cl (2 at 2.77, 2 at 2.78 and 2 at 2.81 Å) [PuCl₆ octahedron, angles 80 to 107°]", "Cl1": "2 Pu at 2.77 Å (98° apart) and 1 Fr at 3.48 Å", "Cl2": "2 Pu at 2.78 and 2.81 Å (100° apart) and 1 Fr at 3.52 Å"}, "lowest_mixture_of_other_formulas": [{"formula": "Pu2Cl5", "space_group": "C2/c", "share_of_atoms": 0.778, "formation_energy_eV_per_atom": -2.505, "structure_is_from": "OQMD"}, {"formula": "FrCl", "space_group": "Pm-3m", "share_of_atoms": 0.222, "formation_energy_eV_per_atom": -2.266, "structure_is_by_analogy": true}], "energy_above_that_mixture_meV_per_atom": 56}, "notes_on_the_results": {"notes": ["The crystal's relaxation began in space group P-31m with 9 atoms in the primitive cell, and didn't keep that symmetry.", "Through its 6 Cl, Pu shares edges with 3 Pu. That count leaves out Fr.", "The formation energy is relative to bcc Fr (a calculated form, as the solid has never been made), distorted δ-Pu (not its usual form, antiferromagnetic in r²SCAN+rVV10, unlike the real metal) and Cl₂ molecules.", "Another structure of this formula, one built by analogy with a form of CsPu₂Cl₆, in space group P-31m, lies 2 meV per atom above the crystal, which counts as a tie, and has nearly the same volume.", "The magnetic order is undecided, since the lowest states are too close to rank with confidence.", "The starting structure's symmetry leaves electrons in a partly filled degenerate level, so strains that split it were tried too, and led to this state.", "Spin–orbit coupling, which the search of orders leaves out, splits an f shell's levels by itself, so the real crystal may gain nothing by distorting.", "The band gap is direct, at the zone-boundary point k = (0, 1, 0.5). Both edges of the gap belong to the majority spin. The conduction bands are as low at the zone-boundary point k = (0, 1, 0), to within 0.01 eV. r²SCAN puts the filled 5f levels of plutonium too high and the empty ones too low, so the real gap may be much wider than r²SCAN's, as it was by 1.5 to 2 eV in our tests of three dioxides. Here k is in the reciprocal axes of the conventional cell.", "Spin–orbit coupling changes the gap by at most a third, and on average narrows the direct gaps by under a third of the least one, so the bands are taken not to be inverted by it."]}, "run_times": {"relaxation_and_ground_state": ["r²SCAN+rVV10 single point, 3 runs (9 atoms, spin-polarised): from 54 s (4×4×4 k-mesh, light settings) to 81 s (3×3×3 k-mesh) on 4 vCPUs (Intel Xeon), summing to 3.4 min.", "r²SCAN+rVV10 single point, 17 runs (spin-polarised, light settings): from 16 s to 95 s (both of those: 18 atoms, 32 k-points) on 16 vCPUs (Intel Xeon), summing to 14 min.", "r²SCAN+rVV10 relaxation, 8 runs (spin-polarised): from 1.9 min (9 atoms, 5×5×5 k-mesh, 13 steps) to 11 min (9 atoms, 60 k-points, 22 steps) on 16 vCPUs, summing to 37 min.", "r²SCAN+rVV10 single point with band energies, 3 runs (9 atoms, spin-polarised): from 52 s (32 k-points, bands at 14 k-points) to 1.7 min (5×5×5 k-mesh, bands at 30 k-points) on 16 vCPUs (Intel Xeon), summing to 4.0 min.", "r²SCAN+rVV10+SOC single point with band energies, 2 runs (9 atoms, 32 k-points): 3.2 min (bands at 14 k-points) and 10 min (with a search for the band edges over many further k-points) on 16 vCPUs (Intel Xeon).", "Together these used 18 vCPU-hours."]}}